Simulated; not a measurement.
{"formula": "Cs2KPtO2", "space_group": "Pnnm", "property": "magnetic ground state among collinear orders", "method": {"name": "r²SCAN+rVV10", "program": "dft", "known_error": "On insulators without a U in our tests, it told rightly whether a magnet has a net moment or is an antiferromagnet in 124 of 135, missed measured ordered moments by 0.4 μB on average, and gave an order to 9 of 22 that really have none. Its competing phases and elements may have used any of our builds. Put on one zero, their energies agreed within 0.13 meV per atom in nine of ten, but about one magnetic run in fifty ended in another state."}, "notes": ["The moments are spins alone, and a site's is that within a sphere whose radius is about 0.4 of its atom's shortest bond.", "The values with spin–orbit coupling rest on a further run, with no atom moved and the spins started along c. All the others leave it out.", "Without a U, the gap in r²SCAN+rVV10 of a compound with moments on an open d shell can be several times too narrow.", "The magnetic orders were compared without spin–orbit coupling, which is strong on Pt, and can change which is lowest."], "caution": "Some of these results are doubtful; see the notes after them.", "structure": {"cell": {"a": 6.288, "b": 11.185, "c": 4.281}, "sites": [["Cs", "4g", 0.3821, 0.2458, 0], ["K", "2a", 0, 0, 0], ["Pt", "2c", 0, 0.5, 0], ["O", "4g", 0.2618, 0.5923, 0]], "relaxed_in": "r²SCAN+rVV10", "starting_structure": "a calculated one from the Alexandria database"}, "values": {"magnetic_order": "ferromagnetic", "kind_of_order_is_decided_in_this_method": false, "net_moment_μB_per_formula_unit": 1.0, "magnetisation_T": 0.077, "site_moments_μB": {"Pt": 0.41, "O": 0.2}, "with_spin_orbit": {"sizes_of_spin_moments_μB": {"Pt": 0.33, "O": 0.16}, "net_spin_moment_μB_per_formula_unit": 0.8}, "without_it_on_the_same_k_points": {"sizes_of_spin_moments_μB": {"Pt": 0.41, "O": 0.2}, "net_spin_moment_μB_per_formula_unit": 1.0}, "list_of_orders": [{"order": "parallel spins", "energy_meV_per_magnetic_atom": 0}, {"order": "spins opposed in all of the Pt–Pt pairs at 4.28 Å, all at 6.29 Å and half at 6.76 Å", "energy_meV_per_magnetic_atom": 0.4}, {"order": "spins opposed in none of the Pt–Pt pairs at 4.28 Å, none at 6.29 Å and half at 6.76 Å", "energy_meV_per_magnetic_atom": 0.7}, {"order": "spins opposed in all of the Pt–Pt pairs at 4.28 Å, none at 6.29 Å and half at 6.76 Å", "energy_meV_per_magnetic_atom": 1.0}]}, "ground_state": {"method": "r²SCAN+rVV10", "program": "dft", "energy_above_hull_meV_per_atom": 55}, "notes_on_the_results": {"notes": ["By their coarse meshes of k-points, the list's energies can be several meV off.", "The magnetic order is undecided, since the lowest states are too close to rank with confidence. One of them has opposed spins and no net moment, and the values are for another.", "This is the lowest state found from seven collinear starts. The list's distances and energies, per Pt, are from rougher runs with fewer k-points, on the structure relaxed from parallel spins. With the full k-points, and relaxed only where that promised a gain, the best other state lies 0.5 meV per Pt higher. The gap depends on the order: in r²SCAN+rVV10 and on the same k-points, another state, with opposed spins and no net moment, has a gap that is 0.10 eV wider. The list leaves out further states, from +1.0 up."]}}